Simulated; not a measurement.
{"formula": "Ba2InSnO6", "space_group": "Fm-3m", "property": "electric field gradients and quadrupole couplings", "method": {"name": "r²SCAN", "program": "dft", "known_error": "In our tests on 74 crystals, none a known magnet or with a U, 83 quadrupole couplings lay typically 10% from the measured ones, but small ones can be far off, and in four salts with nearly degenerate d orbitals Fe's Mössbauer splittings were mostly 1.6 to 3 times too large."}, "notes": ["The gradients are for atoms at rest. Vzz is the tensor's principal value of largest size. A coupling is the size of eQVzz/h, for the isotope's tabulated quadrupole moment Q (Stone, IAEA, INDC(NDS)-0833, 2021).", "Spin–orbit coupling is left out, which can move the gradients at and beside In and Sn. In our tests it moved some heavy elements' by next to nothing, and Bi's in Bi₂Se₃ by over half.", "The gradients are those of the magnetic state, whose order, uneven filling of the orbitals or slight distortion can give a site a gradient or an asymmetry that the structure's symmetry forbids. Where it makes a site's atoms differ, the largest is given. An NQR line leaves out the hyperfine field of that order, which would split it.", "The remaining notes are on the crystal's structure and ground state.", "r²SCAN can give a metal moments that are too large, or that the real one lacks, and can choose the wrong order."], "caution": "The crystal's structure or ground state is in some doubt; see the notes after the results.", "structure": {"cell": {"a": 8.389}, "sites": [["Ba", "8c", 0.25, 0.25, 0.25], ["In", "4a", 0, 0, 0], ["Sn", "4b", 0.5, 0.5, 0.5], ["O", "24e", 0.2554, 0, 0]], "relaxed_in": "r²SCAN", "starting_structure": "a calculated one from the Alexandria database"}, "values": {"sites": {"Ba": {"Vzz_1e21_V_per_m2": 0.0}, "In": {"Vzz_1e21_V_per_m2": 0.0}, "Sn": {"Vzz_1e21_V_per_m2": 0.0}, "O": {"Vzz_1e21_V_per_m2": 6.75, "asymmetry": 0.0, "Vzz_axis": "along ⟨100⟩ (along its bonds to In and Sn)", "isotope": "17O", "quadrupole_coupling_size_MHz": 4.18, "highest_NQR_line_MHz": 1.25}}}, "ground_state": {"method": "r²SCAN", "program": "dft", "energy_above_hull_meV_per_atom": 64, "magnetic_order": "ferromagnetic"}, "notes_on_the_results": {"notes": ["Among the atoms of O, Vzz lies along 3 different directions.", "By Löwdin's projections, O's p orbital along the axis of Vzz holds 1.56 electrons, and the two across it 1.72 each on average. These counts move charge from anions to cations, so they compare only between sites with like neighbours, and to about 0.03 electron. In our tests an imbalance of under 0.2 electron followed the gradient poorly.", "The remaining notes are on the crystal's structure and ground state.", "The crystal's carriers and moments are those of holes in its anions' p bands. A functional without exact exchange spreads such holes too far, and so can a hybrid on the same symmetric structure. A real crystal would probably trap them, on single anions or in bonds between two, and not be a magnetic metal."]}, "run_times": {"this_property": ["r²SCAN single point with electric field gradients, 2 runs (10 atoms, spin-polarised): 9 s (11×11×11 k-mesh) and 21 s (14×14×14 k-mesh) on 16 vCPUs (AMD EPYC).", "r²SCAN single point (10 atoms, 9×9×9 k-mesh, spin-polarised): 38 s on 4 vCPUs (AMD EPYC).", "Together these used 11 vCPU-minutes."]}}